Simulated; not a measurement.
{"formula": "Tm3Ir3Ga8", "space_group": "Immm", "property": "orbital make-up of the electronic states", "method": {"name": "r²SCAN, with Löwdin's projections of the states", "program": "our DFT code", "known_error": "In our tests on 61 crystals, our DFT code and VASP agreed within 0.05 eV on a centre and 1 point on a share nine times in ten, but another choice of orbitals often changes a share by 10 to 60% of itself, and typically moves a centre by 0.1 eV, or by 0.3 for an early metal's d and 0.7 for a metal's p."}, "notes": ["Our DFT code projects the states on free atoms' orbitals, made orthogonal by Löwdin's method, and our own script averages over energy, so counts and shares are approximate.", "A shell's centre is the mean energy of the middle 80% of its filled states, over all its element's atoms, and its marks are the means around their 10% and 90% points. Its count includes its share of the bonds, so a formally empty shell has one too.", "Energies are from the Fermi level, and states are counted down to −12 eV, or −17 for Tm 5d, Ga 4s and Ga 4p. A shell may have gaps between its marks, so its centre is a mean and needn't be a level. Weight in a distant band can pull a mark far out, and the centre too.", "Densities of states are of both spins, and are converged to about 5%, except beside narrow peaks and in dips. Those at the Fermi level are averaged over about 0.1 eV, so beside a steep edge they take in its tail.", "The rest of the states lies in shells that aren't named, such as most elements' outer s, or in no orbital, as between the atoms. Most metals' empty p shells aren't projected on, so their neighbours' counts and shares take in part of that weight.", "The d shell of Tm is wide enough to take in part of the neighbours' states, so its weight in the filled states and at the Fermi level can be too high.", "These states are calculated without spin–orbit coupling, which would split Ir 5d.", "The remaining notes are on the crystal's structure and ground state.", "Tm is calculated as trivalent, with its 4f electrons held in the core, so their moment and levels are left out. Its PAW file is pslibrary's, regenerated with an added f projector that was set by agreement with VASP.", "The ground state's values with spin–orbit coupling are our DFT code's without it, plus the changes that VASP finds in r²SCAN, since our DFT code can't add it with our PAW files that hold 4f electrons in the core."], "structure": {"cell": {"a": 4.137, "b": 9.707, "c": 12.225}, "sites": [["Tm", "2a", 0, 0, 0], ["Tm", "4i", 0, 0, 0.3331], ["Ir", "2d", 0.5, 0, 0.5], ["Ir", "4h", 0, 0.223, 0.5], ["Ga", "8l", 0, 0.2843, 0.1239], ["Ga", "8l", 0, 0.3712, 0.3289]], "relaxed_in": "r²SCAN", "starting_structure": "a calculated one from the Materials Project"}, "values": {"filled_shells": {"Tm 5d": {"electrons_per_atom": 2.1, "centre_eV": -2.9, "lower_mark_eV": -7.5, "upper_mark_eV": -0.4}, "Ir 5d": {"electrons_per_atom": 8.0, "centre_eV": -2.98, "lower_mark_eV": -5.2, "upper_mark_eV": -1.2}, "Ga 4s": {"electrons_per_atom": 1.0, "centre_eV": -7.17, "lower_mark_eV": -10.1, "upper_mark_eV": -2.5}, "Ga 4p": {"electrons_per_atom": 2.2, "centre_eV": -3.65, "lower_mark_eV": -8.2, "upper_mark_eV": -0.7}}, "states_at_the_fermi_level_per_eV_per_atom": 0.42, "mean_states_per_eV_per_atom_in_ranges_from_the_fermi_level": {"−1.5 to 0 eV": 0.48, "−0.3 to 0 eV": 0.45, "0 to 0.3 eV": 0.33, "0 to 1.5 eV": 0.27}, "shares_at_the_fermi_level_percent": {"Ga 4p": 39, "Tm 5d": 26, "Ir 5d": 24, "Ga 4s": 4, "the rest": 6}, "states_at_the_fermi_level_per_eV_per_atom_of_its_element": {"Tm 5d": 0.51, "Ir 5d": 0.48, "Ga 4s": 0.03, "Ga 4p": 0.29}}, "ground_state": {"method": "r²SCAN", "program": "our DFT code", "energy_above_hull_meV_per_atom": 64, "magnetic_order_without_4f_moments": "none"}, "notes_on_the_results": {"notes": ["Within 1.5 eV of the Fermi level the density of states, per eV and atom and averaged over about 0.1 eV, is highest (0.73) at the lower end of that range. Within 1.5 eV of the Fermi level it is lowest (0.15) at the upper end of that range."]}, "run_times": {"this_property": ["Our DFT code, r²SCAN single point with density of states (14 atoms, 9×9×9 k-mesh, 17×17×17 k-mesh for the density of states): 2.0 min on 16 vCPUs (AMD EPYC)."]}}